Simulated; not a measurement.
{"formula": "CsNa2AlSb2", "space_group": "Ibam", "property": "Mössbauer parameters", "of": {"nucleus": "121Sb"}, "method": {"name": "r²SCAN+rVV10", "program": "dft", "known_error": "In our tests its isomer shifts missed 16 measured ones by 0.5 mm/s on average, and its quadrupole couplings missed 83 measured ones of various elements, three of them Sb's, by 10% in the median."}, "notes": ["The parameters are for atoms at rest. Velocities are for the γ ray of 37.13 keV. The coupling is eQVzz, for the ground level's tabulated quadrupole moment Q of −543 mb (Stone, IAEA, INDC(NDS)-0833, 2021).", "The isomer shift is against InSb, from the density at the nucleus by a straight line that is fitted to the measured shifts of 16 sites. In our tests that line put InSb itself at +0.47 mm/s, and not at zero. How well it ranks similar crystals hasn't been tested.", "Spin–orbit coupling is left out, which can move the gradients at and beside Sb. In our tests it moved some heavy elements' by next to nothing, and Bi's in Bi₂Se₃ by over half.", "The remaining notes are on the crystal's structure and ground state.", "The gap in r²SCAN+rVV10 is typically 20 to 30% too narrow, by our tests.", "With spin–orbit coupling a gap in r²SCAN+rVV10 is usually too narrow, so it needn't be nearer the real one than the gap without."], "structure": {"cell": {"a": 9.673, "b": 11.337, "c": 7.383}, "sites": [["Cs", "4a", 0, 0, 0.25], ["Na", "8j", 0.1607, 0.3268, 0], ["Al", "4b", 0.5, 0, 0.25], ["Sb", "8j", 0.1579, 0.6158, 0]], "relaxed_in": "r²SCAN+rVV10", "starting_structure": "a calculated one from the Open Quantum Materials Database"}, "values": {"sites": {"Sb": {"isomer_shift_mm_per_s": 0.84, "quadrupole_coupling_mm_per_s": -6.43, "Vzz_1e21_V_per_m2": 14.7, "asymmetry": 0.41, "Vzz_axis": "along c"}}}, "ground_state": {"method": "r²SCAN+rVV10", "program": "dft", "energy_above_hull_meV_per_atom": 65, "magnetic_order": "none"}, "notes_on_the_results": {"notes": ["By Löwdin's projections, Sb's valence shell holds 1.58 s and 4.09 p electrons, of which the p orbital along the axis of Vzz holds 1.20 electrons, and the two across it 1.44 each on average. These counts move charge from anions to cations, so they compare only between sites with like neighbours, and to about 0.03 electron. In our tests such counts followed large changes of a gradient, but not always those of about 10%. In a few test crystals an s electron was worth about −19 mm/s of shift, and a p electron +1."]}, "run_times": {"this_property": ["r²SCAN+rVV10 single point with electric field gradients (12 atoms, 96 k-points): 34 s on 4 vCPUs (Intel Xeon).", "r²SCAN+rVV10 single point (12 atoms, 96 k-points): 47 s on 4 vCPUs (Intel Xeon).", "Together these used 5.4 vCPU-minutes."]}}